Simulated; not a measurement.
{"formula": "U2O3Br4", "space_group": "C2/m", "property": "effective masses", "method": {"name": "r²SCAN+rVV10 without spin–orbit coupling or phonons, as the bare bands' conductivity masses, averaged over each edge's carriers at 300 K", "program": "The DFT code and BoltzTraP2 26.3.1"}, "notes": ["The layers lie in the bc plane.", "A carrier's mass is the harmonic mean over directions.", "The distance to the next band is the least at one k-point, among the states within 0.1 eV of the edge.", "The masses are averaged over magnetic domains.", "The moments are held in their order, which a real crystal may have lost at 300 K. Another order, even of nearly the same energy, can halve or double a heavy mass.", "Values are capped at 50 mₑ. A heavier mass is only rough, and the interpolation's noise can make it far too light.", "In reality an actinide's 5f bands are much changed by spin–orbit coupling and by correlation, which are left out, so the figures for any edge that is made of them are only a rough guide.", "The remaining notes are on the crystal's structure and ground state.", "A partly filled 5f shell has several states in r²SCAN, and a calculation can end in one that is up to 0.1 eV per atom above the lowest, with another gap and another ranking of the magnetic orders.", "The ground state's moments on uranium are the spins alone, without the orbital moments that spin–orbit coupling brings. The real moments on uranium, and their order, may be quite different, or they may vanish.", "r²SCAN puts the filled 5f levels of uranium too high and the empty ones too low, so the real gap may be much wider than r²SCAN's, as it was by 1.5 to 2 eV in our tests of three dioxides.", "With spin–orbit coupling a gap in r²SCAN+rVV10 is usually too narrow, so it needn't be nearer the real one than the gap without.", "r²SCAN+rVV10 can choose the wrong magnetic order, or give one to a crystal that really has none."], "caution": "Some of these results are doubtful; see the notes after them.", "structure": {"cell": {"a": 17.37, "b": 4.102, "c": 7.56, "beta": 108.3}, "sites": [["U", "4i", 0.0571, 0, 0.2822], ["O", "2a", 0, 0, 0], ["O", "4i", 0.4456, 0, 0.7091], ["Br", "4i", 0.1035, 0, 0.6832], ["Br", "4i", 0.2052, 0, 0.2488]], "relaxed_in": "r²SCAN+rVV10", "starting_structure": "a calculated one from the Alexandria database"}, "values": {"electron_mass_mₑ": 8.5, "electron_masses_by_direction_mₑ": {"along c": 3.1, "normal to the bc plane": 42, "along b": "over 50"}, "electron_mass_within_layers_mₑ": 6.1, "electron_density_of_states_mass_mₑ": 10, "effective_density_of_conduction_states_at_300_K_per_cm3": 8.4e+20, "distance_to_the_next_conduction_band_of_its_spin_eV": 0.0, "hole_mass_mₑ": "over 50", "hole_masses_by_direction_mₑ": {"at 3° from c": "over 50", "along b": "over 50", "at 3° from the normal to the bc plane": "over 50"}, "hole_mass_within_layers_mₑ": "over 50", "hole_density_of_states_mass_mₑ": 41, "effective_density_of_valence_states_at_300_K_per_cm3": 6.5e+21, "distance_to_the_next_valence_band_of_its_spin_eV": 0.0}, "ground_state": {"method": "r²SCAN+rVV10", "program": "dft", "energy_above_hull_meV_per_atom": 35, "magnetic_order": "antiferromagnetic"}, "notes_on_the_results": {"notes": ["Electrons: 3.14 mₑ along c, 42.0 normal to the bc plane and 90 along b, with a harmonic mean of 8.50. Within the layers the mass runs from 3.14 mₑ along c to 90 along b, with a harmonic mean of 6.07, or 5.91 with the heavier counted as 50. Their density-of-states mass, with all bands and valleys, is 10.4 mₑ. At the edge's own wavevector, the next band of its spin lies 0.04 eV higher. Among the states within 0.1 eV of the edge, that vertical distance falls to zero.", "Holes: 1400 mₑ at 3° from c, 1700 along b and 16000 at 3° from the normal to the bc plane, with a harmonic mean of 2200. Within the layers the mass runs from 1400 mₑ along c to 1700 along b, with a harmonic mean of 1500. Their density-of-states mass, with all bands and valleys, is 40.5 mₑ. At the edge's own wavevector, the next band of its spin lies 0.01 eV lower. Among the states within 0.1 eV of the edge, that vertical distance falls to zero.", "The gap of these bands, 1.33 eV, is well under HSE06's, 2.79, so their edges may be other states than the real ones, or have other shapes.", "The magnetic cell is twice as large as the crystal's primitive cell. That folds the bands, so the next band can be the same one, brought from another wavevector.", "A check of the slopes at some points suggests that the interpolation makes the holes about 8% too heavy.", "The remaining notes are on the crystal's structure and ground state.", "The crystal's relaxation began in space group P-1 with 9 atoms in the primitive cell, and ended within 0.03 Å of the higher symmetry of space group C2/m."], "on_the_method": {"known_error": "We have no test on magnets or on bands as narrow as its electrons' and holes', whose masses depend strongly on the functional, and whose real carriers often hop as small polarons."}}, "run_times": {"this_property": ["r²SCAN+rVV10 single point with band energies, 5 runs (18 atoms, 96 k-points, spin-polarised): from 15 s (bands at 1 k-point) to 1.8 min (bands at 320 k-points) on 16 vCPUs, summing to 5.3 min.", "BoltzTraP2, band interpolation and Boltzmann transport (18 atoms, 24 bands, 329 irreducible k-points): 6 s on 4 vCPUs (AMD EPYC).", "Together these used 85 vCPU-minutes."]}}